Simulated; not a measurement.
{"formula": "Y2NiRhO6", "space_group": "P2_1/c", "property": "electric field gradients and quadrupole couplings", "method": {"name": "r²SCAN+U (U = 2.4 eV on Ni)", "program": "our DFT code", "known_error": "In our tests on 74 crystals, none a known magnet or with a U, 83 quadrupole couplings lay typically 10% from the measured ones, but small ones can be far off, and in four salts with nearly degenerate d orbitals Fe's Mössbauer splittings were mostly 1.6 to 3 times too large."}, "notes": ["The gradients are for atoms at rest. Vzz is the tensor's principal value of largest size. A coupling is the size of eQVzz/h, for the isotope's tabulated quadrupole moment Q (Stone, IAEA, INDC(NDS)-0833, 2021). A site's number counts its element's sites in the structure's order.", "The gradient at Ni is less sure than the known error says. In our repeats of gradients over 0.3 × 10²¹ V/m² that passed our other checks, our DFT code's and VASP's sizes differed by over a quarter at 17 of 48 sites of Ni and 12 of 44 of Ir, against 4% of all others.", "The gradients are those of the magnetic state, whose order, uneven filling of the orbitals or slight distortion can give a site a gradient or an asymmetry that the structure's symmetry forbids. Where it makes a site's atoms differ, the largest is given. An NQR line leaves out the hyperfine field of that order, which would split it.", "The remaining notes are on the crystal's structure and ground state.", "r²SCAN+U can choose the wrong magnetic order, or give one to a crystal that really has none."], "caution": "Some of these results are doubtful; see the notes after them.", "structure": {"cell": {"a": 5.267, "b": 5.665, "c": 9.142, "beta": 124.45}, "sites": [["Y", "4e", 0.2217, 0.0787, 0.7476], ["Ni", "2a", 0, 0, 0], ["Rh", "2d", 0.5, 0, 0.5], ["O", "4e", 0.1252, 0.1923, 0.4406], ["O", "4e", 0.2603, 0.7, 0.4396], ["O", "4e", 0.3729, 0.0414, 0.2523]], "relaxed_in": "r²SCAN+U (U = 2.4 eV on Ni)", "starting_structure": "a calculated one from the Alexandria database"}, "values": {"sites": {"Y": {"Vzz_1e21_V_per_m2": -7.25, "asymmetry": 0.43}, "Ni": {"Vzz_1e21_V_per_m2": 1.95, "asymmetry": 0.38, "isotope": "61Ni", "quadrupole_coupling_size_MHz": 7.64, "highest_NQR_line_MHz": 3.91}, "Rh": {"Vzz_1e21_V_per_m2": -15.8, "asymmetry": 0.28}, "O1": {"Vzz_1e21_V_per_m2": 9.65, "asymmetry": 0.1, "Vzz_axis": "towards a neighbouring Rh", "isotope": "17O", "quadrupole_coupling_size_MHz": 5.97, "highest_NQR_line_MHz": 1.79}, "O2": {"Vzz_1e21_V_per_m2": 8.96, "asymmetry": 0.3, "Vzz_axis": "towards a neighbouring Rh", "isotope": "17O", "quadrupole_coupling_size_MHz": 5.54, "highest_NQR_line_MHz": 1.63}, "O3": {"Vzz_1e21_V_per_m2": 8.25, "asymmetry": 0.53, "Vzz_axis": "towards a neighbouring Rh", "isotope": "17O", "quadrupole_coupling_size_MHz": 5.11, "highest_NQR_line_MHz": 1.46}}}, "ground_state": {"method": "r²SCAN+U", "program": "our DFT code", "energy_above_hull_meV_per_atom": 16, "magnetic_order": "ferrimagnetic", "kind_of_order_is_decided_in_this_method": false}, "notes_on_the_results": {"notes": ["By Löwdin's projections, O1's p orbital along the axis of Vzz holds 1.54 electrons, and the two across it 1.75 each on average; O2's p orbital along the axis of Vzz holds 1.54 electrons, and the two across it 1.74 each on average; O3's p orbital along the axis of Vzz holds 1.55 electrons, and the two across it 1.73 each on average. These counts move charge from anions to cations, so they compare only between sites with like neighbours, and to about 0.03 electron. In our tests such counts followed large changes of a gradient, but not always those of about 10%.", "At Y, Ni and Rh, a coarser mesh of k-points may change the gradient by up to a quarter, or by 0.04 × 10²¹ V/m² where it is small.", "The remaining notes are on the crystal's structure and ground state.", "The magnetic order is undecided, since the lowest states are too close to rank with confidence.", "Against the structure on which the magnetic orders were first compared, the lowest one's relaxation strains the crystal by up to 1.4% and shifts atoms by up to 0.04 Å.", "The electrons with a U may settle in several states, and this is the lowest that a search found in this cell.", "The crystal comes out as a metal with its U, which suits insulators: a U favours moments, and an order of charges or orbitals that would open a gap can be missed.", "The ground state leaves out spin–orbit coupling, which is strong on Rh, and can change or remove the moments, and with them the order and any gap."]}, "run_times": {"this_property": ["Our DFT code, r²SCAN+U single point with electric field gradients, 2 runs (20 atoms, spin-polarised): 58 s (420 k-points) and 2.3 min (840 k-points) on 16 vCPUs (AMD EPYC).", "Our DFT code, r²SCAN+U single point (20 atoms, 480 k-points, spin-polarised): 1.8 min on 16 vCPUs (AMD EPYC).", "Together these used 81 vCPU-minutes."]}}